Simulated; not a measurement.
{"formula": "PbSe2O5", "space_group": "P2_1/c", "property": "spin–orbit splittings at the band edges", "method": {"name": "r²SCAN with spin–orbit coupling", "program": "dft", "known_error": "In our tests on 11 semiconductors with no atom heavier than tellurium, r²SCAN's split-off energies were typically 5% under the measured ones (in Carrier and Wei, arXiv:cond-mat/0403409), while its gaps are usually too narrow, and its spin splittings have had only one test against measurement (Sakano et al., arXiv:1205.3005)."}, "notes": ["The bands, and so the gap, were made self-consistent with spin–orbit coupling, with no atom moved.", "The crystal has an inversion, which with time reversal keeps every level twofold, so no band's spins are split.", "Coordinates of k are in the reciprocal axes of the conventional cell.", "The remaining notes are on the crystal's structure and ground state.", "The gap in r²SCAN is typically 20 to 30% too narrow, by our tests.", "With spin–orbit coupling a gap in r²SCAN is usually too narrow, so it needn't be nearer the real one than the gap without."], "caution": "The crystal's structure or ground state is in some doubt; see the notes after the results.", "structure": {"cell": {"a": 4.594, "b": 9.542, "c": 12.576, "beta": 110.76}, "sites": [["Pb", "4e", 0.0373, 0.0422, 0.3467], ["Se", "4e", 0.3602, 0.6459, 0.5819], ["Se", "4e", 0.4048, 0.248, 0.6121], ["O", "4e", 0.2135, 0.7243, 0.8498], ["O", "4e", 0.2552, 0.0899, 0.556], ["O", "4e", 0.32, 0.16, 0.9751], ["O", "4e", 0.3846, 0.6928, 0.1359], ["O", "4e", 0.4549, 0.0448, 0.8071]], "relaxed_in": "r²SCAN", "starting_structure": "a measured one from the Crystallography Open Database"}, "values": {"r²SCAN_gap_without_the_coupling_eV": 3.68, "r²SCAN_gap_with_the_coupling_eV": 3.55, "valence_top_at": "near k = (0.42, 0, −0.33)", "conduction_bottom_at": "near k = (0.44, 0, −0.81)", "valence_spin_splitting_meV": 0, "valence_spin_splitting_coefficient_α_eV_Å": 0, "conduction_spin_splitting_meV": 0, "conduction_spin_splitting_coefficient_α_eV_Å": 0}, "ground_state": {"method": "r²SCAN", "program": "dft", "energy_above_hull_meV_per_atom": 0, "magnetic_order": "none"}, "notes_on_the_results": {"notes": ["Without the coupling, neither edge is a threefold level that lies clear of the other bands, so no split-off energy is given.", "The remaining notes are on the crystal's structure and ground state.", "The ground state's band edges weren't searched for again with spin–orbit coupling, so its gap with that may be too wide."]}, "run_times": {"this_property": ["r²SCAN+SOC single point with band energies (32 atoms, 20 k-points, with a search for the band edges over many further k-points): 37 s on 16 vCPUs (AMD EPYC)."]}}